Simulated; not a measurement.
{"formula": "Pa2N3H", "space_group": "C2/m", "property": "relaxed structure and formation energy", "method": {"name": "r²SCAN", "program": "dft", "known_error": "On compounds of Pa to Cm in our tests, with or without rVV10, it missed over 50 measured formation enthalpies by 0.07 to 0.08 eV per atom and 147 volumes by 2.2% on average. Its competing phases and elements may have used any of our builds. Put on one zero, their energies agreed within 0.13 meV per atom in nine of ten, but about one magnetic run in fifty ended in another state."}, "notes": ["A learned potential took the relaxation's first steps, and DFT finished it. No distortion of lower symmetry was looked for, except any that an order of spins or orbitals brings, so the crystal may be unstable against one.", "The values with spin–orbit coupling rest on a further run, with no atom moved. All the others leave it out. With Pa to Cm we haven't tested the coupling's effect on the formation energy against measurement, and it can differ much between functionals and between programs.", "The hull is built from a list of measured and predicted phases of these elements, in the same method. Most of those were relaxed by a learned potential and then loosely by DFT, which in a few left the potential's cell as it was.", "In our tests the cohesive energies of Th to Cm missed by up to 1 eV per atom.", "A label such as Pa1 counts that element's sites, in the structure's order.", "The formation energy is relative to tetragonal Pa, N₂ molecules and H₂ molecules.", "Our list of phases has no other structure of this formula, so none was compared.", "Few compounds of Pa have been made, so a missing competing phase is likelier than usual.", "Protactinium has no stable isotope, so this crystal is radioactive.", "The gap in r²SCAN is typically 20 to 30% too narrow, by our tests."], "structure": {"cell": {"a": 12.637, "b": 3.814, "c": 6.656, "beta": 99.42}, "sites": [["Pa", "4i", 0.1267, 0, 0.3895], ["Pa", "4i", 0.3663, 0, 0.1333], ["N", "4i", 0.0579, 0, 0.6991], ["N", "4i", 0.1845, 0, 0.0771], ["N", "4i", 0.3187, 0, 0.4519], ["H", "4i", 0.4409, 0, 0.8207]], "relaxed_in": "r²SCAN", "before_relaxation": {"source": "a calculated one from the Alexandria database", "space_group": "C2/m", "cell": {"a": 12.661, "b": 3.821, "c": 6.673, "beta": 99.39}, "sites": [["Pa", "4i", 0.1267, 0, 0.3894], ["Pa", "4i", 0.3664, 0, 0.1332], ["N", "4i", 0.0577, 0, 0.6991], ["N", "4i", 0.1842, 0, 0.0768], ["N", "4i", 0.3184, 0, 0.4509], ["H", "4i", 0.4405, 0, 0.8199]]}}, "values": {"formation_energy_eV_per_atom": -1.74, "energy_above_hull_meV_per_atom": 0, "cohesive_energy_eV_per_atom": 6.65, "band_gap_eV": 1.66, "gap_is_direct": false, "least_direct_gap_eV": 1.89, "density_g_per_cm3": 10.6, "volume_Å3_per_atom": 13.19, "magnetic_order": "none", "formation_energy_with_spin_orbit_eV_per_atom": -1.767, "band_gap_with_spin_orbit_eV": 1.59, "least_direct_gap_with_spin_orbit_eV": 1.81, "dimensions_of_bonding": 3, "is_polar": false, "nearest_neighbours_Å": {"Pa–N": 2.23, "Pa–H": 2.4}, "neighbours": {"Pa1": "6 N at 2.23 to 2.39 Å, 2 H at 2.44 Å and 8 Pa at 3.69 to 3.81 Å [PaN₆H₂ cube]", "Pa2": "6 N at 2.27 to 2.39 Å, 2 H at 2.40 and 2.42 Å and 7 Pa at 3.69 to 3.81 Å [PaN₆H₂ cube]", "N1": "4 Pa (1 at 2.31, 2 at 2.33 and 1 at 2.36 Å)", "N2": "4 Pa (1 at 2.27, 1 at 2.31 and 2 at 2.39 Å)", "N3": "4 Pa (2 at 2.23, 1 at 2.30 and 1 at 2.39 Å)", "H": "4 Pa (1 at 2.40, 1 at 2.42 and 2 at 2.44 Å)"}, "lowest_mixture_of_other_formulas": [{"formula": "Pa16N25", "space_group": "R3", "share_of_atoms": 0.759, "formation_energy_eV_per_atom": -1.964, "structure_is_by_analogy": true}, {"formula": "PaNH2", "space_group": "Pmmn", "share_of_atoms": 0.148, "formation_energy_eV_per_atom": -1.05, "structure_is_from": "Alexandria"}, {"formula": "H2", "share_of_atoms": 0.093}], "energy_above_that_mixture_meV_per_atom": -94}, "notes_on_the_results": {"notes": ["Through its 6 N and 2 H, each Pa shares edges with 12 Pa.", "The relaxed crystal is itself among the listed phases, one from Alexandria.", "No moments survive from a start with parallel spins.", "The band gap is indirect, from a point near k = (1, 0.33, 0) to a point near k = (0.75, 0, 0.38). The least direct gap lies at a point near k = (1, 0.32, 0). Here k is in the reciprocal axes of the conventional cell."]}, "run_times": {"relaxation_and_ground_state": ["The learned potential PET-MAD, first guess at the structure, which DFT may not use (12 atoms): 13 s on 4 vCPUs (Intel Xeon).", "r²SCAN single point, 3 runs (12 atoms): from 7 s (36 k-points) to 26 s (270 k-points) on 4 vCPUs (Intel Xeon), summing to 56 s.", "r²SCAN relaxation (12 atoms, 72 k-points, 6 steps): 22 s on 4 vCPUs (Intel Xeon).", "r²SCAN single point with band energies (12 atoms, 72 k-points, bands at 114 k-points): 7 s on 16 vCPUs (AMD EPYC).", "r²SCAN single point with band energies (12 atoms, 72 k-points, bands at 39 k-points): 10 s on 4 vCPUs (AMD EPYC).", "r²SCAN+SOC single point with band energies (12 atoms, 36 k-points, bands at 14 k-points): 15 s on 16 vCPUs (Intel Xeon).", "Together these used 13 vCPU-minutes."]}}